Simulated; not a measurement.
{"material": "amorphous Si₄₅N₂₁C₁₈H₁₆ at 2.093 g/cm³", "nominal_atomic_percent": {"C": 18.0, "H": 16.0, "N": 21.0, "Si": 45.0}, "how_its_cells_were_made": "Learned potentials (NEPs) cooled 6 melts of about 113 atoms (starting temperature 3300 to 4000 K) at 7.2 to 30 K/ps, at the stated density. Of several coolings of each, the amorphous one of lowest energy was annealed by the learned potential PET-MAD. The amorphous ones were 6 from the NEP fitted to PBEsol. VASP, in r²SCAN+rVV10 without spin, then relaxed each glass's atoms at 0 K. Springs hindered gas molecules from forming while it was hot. The density is an input. So fast a quench leaves far more dangling bonds than a real film has, and the composition may really crystallise or unmix.", "cells": 6, "density": {"method": "It's an input.", "g_per_cm3": 2.09}, "pressure": {"method": "The static pressure at that density, in r²SCAN+rVV10 by our DFT code.", "known_error": "It was within 1.5 GPa of VASP's in 19 films. It depends on the quench, and isn't a prediction of a deposited film's stress.", "gpa": -3.3}, "thermal_conductivity": {"method": "Calculated by the harmonic theory of Allen and Feldman, in r²SCAN+rVV10 without spin, by our plane-wave PAW DFT code. That relaxed each cell's atoms again at its volume, to 0.003 eV/Å, and found its force constants by perturbation theory, at 500 eV and the k-point (¼, ¼, ¼). They were interpolated to 4×4×4 wavevectors, with the long-ranged forces of the Born charges. Those forces are left out in cells 1, 5 and 6, where the filled and empty levels at that k-point, which may be a defect's, lie within 0.5 eV, and the levels there are smeared by 0.05 eV. A mode's diffusivity sums its couplings to the others by the heat flux, and we gave that sum's delta function a Gaussian's standard deviation of 1.6 to 1.7 meV, which is four spacings of the lower half of the modes. The modes have Bose–Einstein statistics, and the structure is frozen at every temperature. Anharmonicity, the long free paths of sound waves, any electrons' heat and a film's interfaces are left out.", "known_error": "It failed its check, and can read far too low. For 17 films of silicon nitride, silicon and carbon at room temperature, it gave a median 0.7 of the measured value, and 0.4 to 1.0 for eight in ten. It told them apart no better than one constant does. Hydrogenated silicon came out at a third of the measured value, and a bulk diamond-like carbon at under a tenth. Three carbon films read 0.8 to 1.5 at room temperature, and 0.4 to 0.9 at 100 K.", "numerical_tests": "In tests on ten networks' cells, more k-points moved the value at 300 K by 1% or less, and the Born charges' forces by up to 3%. Twice the atoms raised silicon's by 11%. VASP's force constants, with our own sum, agreed within about 1% in one cell.", "cautions": ["Some of these results are doubtful; see the notes after them."], "at_300_k_w_per_m_k": 0.722, "its_standard_error_over_the_cells": 0.02, "by_cell_at_300_k_w_per_m_k": {"1": 0.713, "2": 0.771, "3": 0.72, "4": 0.714, "5": 0.65, "6": 0.766}, "thermal_diffusivity_at_300_k_mm2_per_s": 0.444, "by_temperature_w_per_m_k": {"100 K": 0.316, "150 K": 0.473, "200 K": 0.585, "250 K": 0.664, "300 K": 0.722, "400 K": 0.797, "500 K": 0.841, "600 K": 0.869}, "notes_on_the_results": {"cautions": ["In cells 1, 2, 3, 4 and 6, halving or doubling the Gaussian changes the value at 100 K by 11 to 15%."]}}, "minimum_thermal_conductivity": {"method": "Cahill and Pohl's formula, for comparison, with the speeds of sound from Voigt's averages of VASP's r²SCAN+rVV10 elastic constants. For those a learned potential proposed how the ions follow a strain.", "known_error": "For 17 films, the value at 300 K was a median 0.75 of the measured one, and 0.55 to 1.5 for eight in ten. It told them apart no better than one constant does.", "longitudinal_and_transverse_speeds_km_per_s": [7.72, 4.8], "at_300_k_w_per_m_k": 1.3, "at_high_temperature_w_per_m_k": 1.6}, "thermodynamics": {"method": "Our harmonic sums over the same r²SCAN+rVV10 modes of our DFT code, at constant volume.", "known_error": "They weren't checked against measurements. They leave out anharmonicity, expansion, the glass transition and the configurational entropy.", "heat_capacity_j_per_g_k": {"100 K": 0.202, "150 K": 0.37, "200 K": 0.526, "250 K": 0.663, "300 K": 0.778, "400 K": 0.946, "500 K": 1.06, "600 K": 1.13}, "vibrational_entropy_at_300_k_j_per_k_and_mole_of_atoms": 10.8, "zero_point_energy_mev_per_atom": 119.0}, "vibrations": {"method": "Our sums over the same harmonic r²SCAN+rVV10 modes and Allen–Feldman diffusivities of our DFT code, with the cells pooled. A participation ratio is 1 where all atoms share a mode's energy equally.", "known_error": "They weren't checked against measurements. In four cells of various glasses, VASP's wavenumbers agreed within about 5 cm⁻¹ (root mean square). So small a cell describes the lowest band poorly, and overstates a localised mode's participation ratio.", "columns": ["per cent of the modes", "their mean diffusivity in mm²/s", "per cent of the conductivity at 300 K", "their mean participation ratio at Γ", "per cent of the infrared intensity at Γ, by the Born charges of cells 2, 3 and 4"], "by_wavenumber_per_cm": {"0 to 200": [9.2, 0.971, 35.0, 0.3, 0.6], "200 to 400": [25.6, 0.51, 44.5, 0.39, 3.2], "400 to 600": [18.8, 0.272, 13.5, 0.34, 8.1], "600 to 800": [19.0, 0.124, 4.0, 0.2, 39.4], "800 to 1000": [19.0, 0.142, 2.9, 0.18, 39.1], "1000 to 1200": [3.0, 0.054, 0.1, 0.05, 4.1], "1200 to 1400": [0.1, 0.001, 0.0, 0.01, 0.1], "1400 to 1600": [0.1, 0.0, 0.0, 0.01, 0.0], "1600 to 1800": [0.1, 0.018, 0.0, 0.01, 1.5], "2000 to 2200": [2.5, 0.002, 0.0, 0.01, 1.9], "2200 to 2400": [2.1, 0.002, 0.0, 0.01, 1.6], "3000 to 3200": [0.2, 0.0, 0.0, 0.01, 0.0], "3400 to 3600": [0.1, 0.0, 0.0, 0.01, 0.0]}}, "dielectric_response": {"method": "Perturbation theory in r²SCAN+rVV10 by our DFT code, on a shifted 2×2×2 mesh, with the ions' part from the harmonic modes at Γ. One soft mode can dominate that part in a cell, so these are medians over cells 2, 3 and 4.", "known_error": "These weren't checked against measurements, and defect levels in a quenched cell's gap can inflate them. In 16 cells the electronic constant was a median 7% above that of a method in VASP, and the static one 11%.", "electronic_dielectric_constant": 5.27, "static_dielectric_constant": 7.84, "mean_born_charges_e": {"C": -2.33, "H": -0.4, "N": -2.6, "Si": 2.32}}, "notes_on_the_results": {"remarks": ["The cells that count have small voids, as 2% of their volume lies over 2.5 Å from any atom."]}, "run_times": ["r²SCAN+rVV10 relaxation, perturbation theory and Allen–Feldman sums in our DFT code, 3 runs (113 atoms): 692 to 791 s each on 16 vCPUs (AMD EPYC).", "r²SCAN+rVV10 relaxation, perturbation theory with a field and Allen–Feldman sums in our DFT code, 3 runs (113 to 114 atoms): 938 to 1,003 s each on 16 vCPUs (AMD EPYC)."]}